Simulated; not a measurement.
{"material": "amorphous As₃₂Ge₃₁Te₃₇", "nominal_atomic_percent": {"As": 32.0, "Ge": 31.0, "Te": 37.0}, "how_its_cells_were_made": "A learned potential (a NEP) cooled 6 melts of about 100 atoms (starting temperature 1200 K) at 0.7 K/ps, under 0.3 GPa, and another, PET-MAD, annealed them. VASP, in r²SCAN+rVV10 without spin, then relaxed each glass's atoms and volume at 0 K. The melts were cooled under a load, which was chosen to bring six trial glasses near their measured densities. So fast a quench leaves more disorder than a real glass has, and the composition may really crystallise or unmix.", "cell": "Number 6 of 6. One cell's values scatter about the glass's.", "atoms_in_the_cell": {"As": 32, "Ge": 31, "Te": 37}, "structure": {"method": "A learned potential's quench, last relaxed in r²SCAN+rVV10 by our DFT code.", "cubic_cell_side_angstrom": 14.387, "positions_angstrom": {"As": [[8.64, 11.18, 4.91], [6.94, 13.86, 9.42], [6.26, 3.74, 2.03], [1.48, 6.95, 3.81], [10.98, 13.07, 6.5], [2.96, 10.42, 5.0], [12.97, 13.93, 3.12], [4.38, 9.0, 3.5], [10.31, 2.37, 4.53], [10.6, 10.61, 6.36], [13.43, 10.52, 14.16], [5.08, 6.2, 6.65], [7.15, 11.88, 6.82], [9.41, 13.52, 4.61], [2.1, 3.37, 13.36], [5.58, 0.44, 4.94], [9.22, 6.53, 7.91], [10.55, 4.68, 5.37], [8.17, 5.25, 4.81], [5.13, 6.43, 13.88], [13.22, 13.19, 5.45], [4.19, 2.47, 14.12], [10.73, 13.08, 2.54], [8.34, 5.11, 2.36], [6.51, 2.72, 5.0], [3.05, 3.1, 6.96], [1.64, 14.24, 4.77], [6.0, 4.15, 14.01], [2.54, 13.39, 6.89], [5.59, 1.43, 8.83], [2.63, 7.01, 11.21], [2.91, 7.9, 7.91]], "Ge": [[5.83, 8.19, 5.37], [7.09, 2.82, 7.44], [1.72, 5.57, 7.83], [14.28, 0.51, 12.18], [0.73, 14.24, 8.47], [1.18, 2.05, 5.76], [8.91, 0.78, 10.26], [12.43, 8.72, 12.84], [9.54, 2.96, 2.27], [11.41, 13.77, 10.12], [4.18, 0.87, 6.93], [12.43, 1.91, 3.39], [8.85, 6.74, 11.85], [4.54, 4.21, 5.33], [6.33, 7.1, 11.82], [1.1, 8.95, 10.96], [13.98, 5.67, 4.76], [1.18, 10.29, 13.05], [14.17, 8.73, 1.51], [13.52, 10.98, 4.43], [2.55, 6.28, 13.62], [8.95, 10.78, 8.18], [7.87, 10.29, 2.29], [1.76, 8.43, 5.8], [3.28, 12.91, 10.77], [10.97, 1.54, 12.94], [10.37, 7.13, 0.78], [4.96, 2.0, 11.59], [5.68, 10.41, 14.3], [8.53, 0.87, 13.04], [7.0, 5.3, 7.94]], "Te": [[12.73, 2.66, 11.4], [1.28, 11.14, 2.96], [11.47, 10.56, 2.79], [11.73, 6.15, 3.51], [0.33, 3.31, 3.6], [9.48, 1.92, 7.92], [13.67, 1.85, 7.54], [13.01, 8.53, 10.33], [7.6, 2.86, 11.51], [5.74, 9.59, 11.55], [13.49, 5.65, 7.3], [2.37, 8.69, 0.43], [11.85, 2.77, 0.92], [1.2, 5.02, 10.38], [9.7, 11.68, 10.46], [0.77, 1.53, 0.22], [7.99, 11.93, 0.23], [8.06, 8.5, 9.19], [2.16, 1.07, 10.35], [6.74, 8.01, 1.08], [7.52, 1.42, 1.44], [10.22, 5.45, 10.06], [3.63, 0.76, 3.24], [5.5, 11.31, 2.98], [13.63, 12.28, 9.3], [5.29, 10.03, 7.21], [2.44, 12.54, 13.31], [5.73, 13.7, 11.8], [2.11, 10.24, 8.98], [13.61, 9.0, 6.1], [8.37, 7.88, 4.87], [13.04, 6.62, 14.29], [3.36, 5.16, 3.17], [9.81, 8.95, 13.05], [5.39, 5.41, 10.07], [9.52, 5.04, 13.72], [11.8, 13.43, 12.87]]}}, "density": {"method": "The volume that VASP's r²SCAN+rVV10 gave after the learned potential's quench.", "known_error": "It was about 4% under the measured density in 32 chalcogenide glasses and films.", "g_per_cm3": 5.22}, "thermal_conductivity": {"method": "Calculated by the harmonic theory of Allen and Feldman, in r²SCAN+rVV10 without spin, by our plane-wave PAW DFT code. That relaxed the cell's atoms again at its volume, to 0.003 eV/Å, and found its force constants by perturbation theory, at 300 eV and Γ. They were interpolated to 4×4×4 wavevectors. The long-ranged forces of the Born charges are left out in this cell, where the filled and empty levels at that k-point, which may be a defect's, lie within 0.5 eV, and the levels there are smeared by 0.05 eV. A mode's diffusivity sums its couplings to the others by the heat flux, and we gave that sum's delta function a Gaussian's standard deviation of 0.39 meV, which is four spacings of the lower half of the modes. The modes have Bose–Einstein statistics, and the structure is frozen at every temperature. Anharmonicity, the long free paths of sound waves, any electrons' heat and a film's interfaces are left out.", "known_error": "It usually reads low, and it failed its check on changes. For about 35 chalcogenide glasses and films at room temperature, it gave a median of about 0.75 of the measured value, and 0.6 to 1.15 for eight in ten. Most bulk selenides read about 0.7, as did Ge₂Sb₂Te₅, the best-measured film, while one laboratory's films and two Te-rich glasses mostly read high. It followed the changes among bulk Ge–Ga–Se glasses, but among like tellurides it did worse than assuming none. Other temperatures are unchecked, and many such glasses soften or crystallise below 600 K.", "at_300_k_w_per_m_k": 0.147, "along_x_y_and_z_at_300_k_w_per_m_k": [0.158, 0.14, 0.144], "by_temperature_w_per_m_k": {"100 K": 0.136, "150 K": 0.143, "200 K": 0.145, "250 K": 0.147, "300 K": 0.147, "400 K": 0.148, "500 K": 0.149, "600 K": 0.149}}, "run_times": ["r²SCAN+rVV10 relaxation, perturbation theory and Allen–Feldman sums in our DFT code (100 atoms): 920 s on 16 vCPUs (AMD EPYC)."]}